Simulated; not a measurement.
{"formula": "Cu2MoO4", "space_group": "Fddd", "property": "refractive index and optical absorption", "method": {"name": "r²SCAN by independent particles, moved to HSE06's gap, without excitons, local fields, phonons or spin–orbit coupling", "program": "dft", "known_error": "In our tests on 54 crystals with direct gaps over 1.2 eV, it missed the refractive index measured below the gap by 3% on average, while Abbe numbers were about a quarter too high, and absorption near the edge was often only half the measured."}, "notes": ["The onsets share the error of HSE06's gap. In our tests on 25 oxides of early transition metals to which it gave 2 to 4 eV, HSE06 missed the measured gap, mostly an edge of absorption, by 0.4 eV on average, and was usually too wide.", "The remaining notes are on the crystal's structure and ground state.", "r²SCAN binds monovalent Cu in oxides too weakly against divalent Cu and the metal, by about 0.1 eV for each Cu atom in our test against measurement. So it makes Cu₂O unstable against CuO and Cu, though the real one is stable.", "r²SCAN puts Cu's and Ag's filled d levels too high, so such a compound's gap is typically 0.8 to 1.5 eV too narrow, and can close."], "caution": "Some of these results are doubtful; see the notes after them.", "structure": {"origin_choice": 2, "cell": {"a": 4.8, "b": 10.889, "c": 16.942}, "sites": [["Cu", "16g", 0.125, 0.125, 0.4915], ["Mo", "8a", 0.125, 0.125, 0.125], ["O", "32h", 0.093, 0.2829, 0.4374]], "relaxed_in": "r²SCAN", "starting_structure": "a calculated one from the Open Quantum Materials Database"}, "values": {"refractive_index_at_long_wavelengths": 2.42, "electronic_permittivity": 5.86, "refractive_index_at_589_nm": 2.84, "refractive_index_at_589_nm_by_polarisation": {"along a": 2.91, "along b": 2.63, "along c": 2.98}, "birefringence_at_long_wavelengths": 0.155, "birefringence_at_589_nm": 0.342, "abbe_number": null, "onset_of_direct_absorption_at_1_per_μm_eV": 2.23, "onset_above_band_gap_eV": 0.17, "onset_of_direct_absorption_at_10_per_μm_eV": 2.61, "direct_absorption_at_589_nm_per_μm": 0, "efficiency_of_an_ideal_solar_cell_0.5_μm_thick_by_direct_absorption_percent": 16.6}, "ground_state": {"method": "r²SCAN", "program": "dft", "energy_above_hull_meV_per_atom": 94, "magnetic_order": "none"}, "notes_on_the_results": {"notes": ["Every transition is moved up by 1.12 eV, which makes the least direct gap 2.17 eV, as in HSE06. The band gap in HSE06 is 2.06 eV, and without phonons nothing is absorbed between the two.", "The transition across r²SCAN's least direct gap, at Γ, is forbidden or nearly so: its Kane energy 2|p|²/m is under 0.01 eV. No transition at that point up to 3.0 eV higher has a mean Kane energy of 1 eV.", "Some polarisation reaches 1 per μm at 2.19 eV, and at 2.62 eV all of them do, a spread of 0.42 eV. By axis, it is first reached at 2.19 eV along a, 2.62 eV along b and 2.38 eV along c.", "Up to 9 eV, the mean ε₂, smoothed, has peaks of 11 at 3.4 eV, 5.0 at 4.6 eV and 3.1 at 7.1 eV.", "The mean index rises by 0.5116 from 656 to 486 nm, for an Abbe number of 3.6, which doesn't count, since the crystal absorbs at or near those wavelengths.", "Sunlight (AM1.5G) offers 13.4 mA/cm² above the band gap of 2.06 eV, of which a film 500 nm thick on a mirror, with no reflection at its front, absorbs 10.3. With only the radiative loss of a perfect absorber with that gap, a film's efficiency would be 16.6%. That is as uncertain as the absorption near the edge.", "The shift exceeds the gap that it corrects, so the strength of the absorption near the edge is uncertain.", "The remaining notes are on the crystal's structure and ground state.", "The crystal's relaxation moved far from the starting structure."]}, "run_times": {"this_property": ["HSE06 single point with band energies (14 atoms, 81 k-points, bands at 6 k-points): 2.2 min on 16 vCPUs (Intel Xeon).", "r²SCAN single point with independent-particle optics, 2 runs (14 atoms, 192 k-points): 36 s (1 k-point for the optics, 29 empty bands) and 11 min (56 empty bands) on 4 vCPUs (Intel Xeon).", "Together these used 81 vCPU-minutes."]}}